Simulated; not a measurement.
{"formula": "AgTcH2Cl8", "space_group": "P-1", "property": "relaxed structure and formation energy", "method": {"name": "r²SCAN+rVV10", "program": "dft", "known_error": "On molecular and organic crystals with hydrogen in our tests, none with a Hubbard U, it put 14 formation energies 0.1 eV per atom below their measured enthalpies, and made volumes 5% too small, on average. Its competing phases and elements may have used any of our builds. Put on one zero, their energies agreed within 0.13 meV per atom in nine of ten, but about one magnetic run in fifty ended in another state."}, "notes": ["The hull is built from a list of measured and predicted phases of these elements, in the same method. Most of those were relaxed by a learned potential and then loosely by DFT, which in a few left the potential's cell as it was.", "In our tests the cohesive energies of 22 transition metals missed by 0.4 eV per atom on average, and a compound carries its elements' errors in proportion.", "The density takes Tc's mass number as 98.", "A label such as Cl1 counts that element's sites, in the structure's order.", "Through its 6 Cl, Ag shares edges with 2 Tc. Through its 6 Cl, Tc shares edges with 2 Ag.", "The formation energy is relative to fcc Ag, hcp Tc, H₂ molecules and Cl₂ molecules.", "Our list of phases has no other structure of this formula, so none was compared.", "Technetium has no stable isotope, so this crystal is radioactive.", "Its gap is called direct or indirect in the zone of the magnetic cell, which is twice as large as the crystal's primitive cell and folds its bands.", "Without a U, the gap in r²SCAN+rVV10 of a compound with moments on an open d shell can be several times too narrow.", "r²SCAN+rVV10 can choose the wrong magnetic order, or give one to a crystal that really has none."], "structure": {"cell": {"a": 5.764, "b": 6.212, "c": 7.458, "alpha": 92.9, "beta": 88.4, "gamma": 90.87}, "sites": [["Ag", "1a", 0, 0, 0], ["Tc", "1b", 0, 0, 0.5], ["H", "2i", 0.259, 0.318, 0.2277], ["Cl", "2i", 0.2274, 0.813, 0.2818], ["Cl", "2i", 0.2353, 0.8711, 0.7234], ["Cl", "2i", 0.245, 0.3064, 0.4749], ["Cl", "2i", 0.2671, 0.3149, 0.0415]], "relaxed_in": "r²SCAN+rVV10", "before_relaxation": {"source": "a calculated one from the Alexandria database", "space_group": "P-1", "cell": {"a": 6.257, "b": 6.811, "c": 7.865, "alpha": 92.49, "beta": 91.47, "gamma": 94.17}, "sites": [["Ag", "1a", 0, 0, 0], ["Tc", "1b", 0, 0, 0.5], ["H", "2i", 0.2443, 0.299, 0.231], ["Cl", "2i", 0.1842, 0.8302, 0.2933], ["Cl", "2i", 0.2283, 0.8994, 0.7139], ["Cl", "2i", 0.2341, 0.2857, 0.4687], ["Cl", "2i", 0.2502, 0.3038, 0.0563]]}}, "values": {"formation_energy_eV_per_atom": -0.773, "energy_above_hull_meV_per_atom": 21, "cohesive_energy_eV_per_atom": 2.86, "band_gap_eV": 0.16, "gap_is_direct": false, "least_direct_gap_eV": 0.18, "density_g_per_cm3": 3.06, "volume_Å3_per_atom": 22.21, "magnetic_order": "antiferromagnetic", "kind_of_order_is_decided_in_this_method": true, "net_moment_μB_per_formula_unit": 0.0, "dimensions_of_bonding": 1, "is_polar": false, "nearest_neighbours_Å": {"H–Cl": 1.39, "Tc–Cl": 2.33, "Ag–Cl": 2.48}, "neighbours": {"Ag": "6 Cl (2 at 2.48, 2 at 2.54 and 2 at 2.82 Å) [AgCl₆ octahedron, uneven bonds, angles 77 to 103°]", "Tc": "6 Cl (2 at 2.33 and 4 at 2.36 Å) [TcCl₆ octahedron]", "H": "1 Cl at 1.39 Å, facing 1 Cl at 1.85 Å (Cl–H···Cl 177°)", "Cl1 and Cl2": "1 Tc at 2.33 to 2.36 Å and 1 Ag at 2.54 to 2.82 Å (Tc–Cl–Ag 92 to 99°)", "Cl3": "1 H at 1.85 Å (bonded to another atom) and 1 Tc at 2.36 Å", "Cl4": "1 H at 1.39 Å and 1 Ag at 2.48 Å"}, "shortest_distances_of_other_pairs_Å": {"Ag–Tc": 3.73}, "lowest_mixture_of_other_formulas": [{"formula": "AgTcCl6", "space_group": "Pc", "share_of_atoms": 0.667, "formation_energy_eV_per_atom": -0.876, "structure_is_from": "our own calculations"}, {"formula": "HCl", "space_group": "Cmc2_1", "share_of_atoms": 0.333, "formation_energy_eV_per_atom": -0.632, "structure_is_from": "the Materials Project"}], "energy_above_that_mixture_meV_per_atom": 21}, "notes_on_the_results": {"notes": ["DFT reaches this structure both by itself and after a learned potential has taken the relaxation's first steps. No distortion of lower symmetry was looked for, except any that an order of spins or orbitals brings, so the crystal may be unstable against one.", "The strongest bonds, judged by their lengths, form chains, and the shortest contact between those is H–Cl at 3.09 Å. Between atoms other than H it is Cl–Cl at 3.47 Å."]}, "run_times": {"relaxation_and_ground_state": ["The learned potential PET-MAD, first guess at the structure, which DFT may not use (12 atoms): 10 s on 4 vCPUs (AMD EPYC).", "r²SCAN+rVV10 single point, 28 runs: from 5 s (12 atoms, 72 k-points, light settings) to 34 s (48 atoms, 24 k-points, spin-polarised, light settings) on 16 vCPUs (Intel Xeon), summing to 5.5 min.", "r²SCAN+rVV10 relaxation, 9 runs (spin-polarised): from 7 s (12 atoms, 36 k-points, 2 steps) to 1.7 min (24 atoms, 180 k-points, 7 steps) on 16 vCPUs (Intel Xeon), summing to 7.2 min.", "r²SCAN+rVV10 single point (24 atoms, 40 k-points, spin-polarised, light settings): 25 s on 16 vCPUs (Intel Xeon).", "r²SCAN+rVV10 single point with band energies, 2 runs (24 atoms, 180 k-points, spin-polarised): 61 s (bands at 45 k-points) and 81 s (bands at 156 k-points) on 16 vCPUs (Intel Xeon).", "Together these used 4.2 vCPU-hours."]}}